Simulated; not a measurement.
{"formula": "NaTa(AsO4)2", "space_group": "C2/m", "property": "electric field gradients and quadrupole couplings", "method": {"name": "r²SCAN", "program": "dft", "known_error": "In our tests on 74 crystals, 83 quadrupole couplings of various elements lay typically 10% from the measured ones, and within 25% four times in five, though small ones can be far off."}, "notes": ["The gradients are for atoms at rest. Vzz is the tensor's principal value of largest size. A coupling is the size of eQVzz/h, for the isotope's tabulated quadrupole moment Q (Stone, IAEA, INDC(NDS)-0833, 2021). A site's number counts its element's sites in the structure's order.", "Spin–orbit coupling is left out, which can move the gradients at and beside Ta. In our tests it moved some heavy elements' by next to nothing, and Bi's in Bi₂Se₃ by over half.", "The remaining notes are on the crystal's structure and ground state.", "The gap in r²SCAN is typically 20 to 30% too narrow, by our tests."], "values": {"sites": {"Na": {"Vzz_1e21_V_per_m2": -1.49, "asymmetry": 0.34, "isotope": "23Na", "quadrupole_coupling_size_MHz": 3.74, "highest_NQR_line_MHz": 1.9}, "Ta": {"Vzz_1e21_V_per_m2": -13.5, "asymmetry": 0.71, "isotope": "181Ta", "quadrupole_coupling_size_MHz": 1036, "highest_NQR_line_MHz": 210}, "As": {"Vzz_1e21_V_per_m2": -13.4, "asymmetry": 0.23, "Vzz_axis": "towards a neighbouring O", "isotope": "75As", "quadrupole_coupling_size_MHz": 100, "highest_NQR_line_MHz": 50.6}, "O1": {"Vzz_1e21_V_per_m2": 11.9, "asymmetry": 0.09, "isotope": "17O", "quadrupole_coupling_size_MHz": 7.36, "highest_NQR_line_MHz": 2.21}, "O2": {"Vzz_1e21_V_per_m2": 15.2, "asymmetry": 0.18, "isotope": "17O", "quadrupole_coupling_size_MHz": 9.43, "highest_NQR_line_MHz": 2.81}, "O3": {"Vzz_1e21_V_per_m2": 12.2, "asymmetry": 0.11, "isotope": "17O", "quadrupole_coupling_size_MHz": 7.53, "highest_NQR_line_MHz": 2.25}}}, "structure": {"cell": {"a": 8.45, "b": 5.517, "c": 7.188, "beta": 90.16}, "sites": [["Na", "2a", 0, 0, 0], ["Ta", "2c", 0, 0, 0.5], ["As", "4i", 0.3544, 0, 0.2624], ["O", "4i", 0.225, 0, 0.445], ["O", "4i", 0.2775, 0, 0.0563], ["O", "8j", 0.0291, 0.251, 0.6956]], "relaxed_in": "r²SCAN", "starting_structure": "a calculated one, made by putting other elements into a structure from the Materials Project or the Crystallography Open Database and relaxing it with the learned potential PET-OMat"}, "ground_state": {"method": "r²SCAN", "program": "dft", "energy_above_hull_meV_per_atom": 36, "magnetic_order": "none"}, "notes_on_the_results": {"notes": ["By Löwdin's projections, As's p orbital along the axis of Vzz holds 0.65 electrons, and the two across it 0.66 each on average. These counts move charge from anions to cations, so they compare only between sites with like neighbours, and to about 0.03 electron. In our tests an imbalance of under 0.2 electron followed the gradient poorly."]}, "run_times": {"this_property": ["r²SCAN single point with electric field gradients (12 atoms, 240 k-points): 30 s on 4 vCPUs (Intel Xeon).", "r²SCAN single point (12 atoms, 240 k-points): 41 s on 4 vCPUs (Intel Xeon).", "Together these used 4.7 vCPU-minutes."]}}